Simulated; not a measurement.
{"formula": "CuIn2PS2", "space_group": "I-4m2", "property": "Pockels effect", "method": {"name": "r²SCAN perturbation theory for χ⁽²⁾, the Raman tensors, the Born charges and the vibrations at Γ, in a clamped cell at 0 K and at low optical frequency", "program": "The DFT code, with our own scripts for combining those by Veithen, Gonze and Ghosez's formula", "known_error": "The error of these figures isn't known, since our tests against measurement counted no such run."}, "notes": ["Copper's filled 3d levels lie too high in r²SCAN, which often makes the gap far too narrow, so the electrons' response may be several times too large.", "The remaining notes are on the crystal's structure and ground state.", "r²SCAN puts Cu's and Ag's filled d levels too high, so such a compound's gap is typically 0.6 to 1.1 eV too narrow, and can close."], "caution": "Some of these results are doubtful; see the notes after them.", "structure": {"cell": {"a": 4.039, "c": 16.707}, "sites": [["Cu", "2a", 0, 0, 0], ["In", "4e", 0, 0, 0.3409], ["P", "2c", 0, 0.5, 0.25], ["S", "4f", 0, 0.5, 0.5699]], "relaxed_in": "r²SCAN", "starting_structure": "a calculated one, made by putting other elements into a structure from the Materials Project or the Crystallography Open Database and relaxing it with the learned potential PET-OMat"}, "values": {"largest_r_pm_per_V": null, "largest_n3r_pm_per_V": null, "largest_n3r_over_the_permittivity_along_the_field_pm_per_V": null}, "ground_state": {"method": "r²SCAN", "program": "dft", "energy_above_hull_meV_per_atom": 16, "magnetic_order": "none"}, "notes_on_the_results": {"notes": ["This run failed a check, so its figures are only in these notes, as calculated, and aren't given as values. In r²SCAN the gap is only 0.22 eV, under our limit of 0.3 eV, below which a response of third order may be far off. In r²SCAN the least direct gap is only 0.22 eV, under our limit of 0.7 eV, below which a response of third order depends strongly on the gap, and may not be converged. In r²SCAN the least direct gap is only 0.22 eV, under our limit of 0.3 eV, below which the response to a field may not be converged.", "The electrons' response keeps r²SCAN's own gap, which is about 0.2 eV on its k-mesh, though a mesh can miss the band edges. The cell is clamped, as above its acoustic resonances, so the part that a piezoelectric strain adds is left out.", "r in pm/V, with its electrons' and its ions' parts in brackets, and x, y and z along a, b and c: r₅₁ = −1.26 (−0.25, −1.01), r₁₃ = −0.21 (−0.27, +0.06), and symmetry gives the rest.", "The largest coefficient for any polarisation of the light and direction of the field is 1.26 pm/V, for light polarised at θ = 45° from z and φ = 0° from x, and a field at θ = 85° from z and φ = 0° from x. The clamped permittivity along that field is 13.4.", "Of that coefficient, taken as positive, the electrons give +0.26 pm/V and the ions +1.00. The ions' largest parts come from the vibrations at 218 cm⁻¹ (+2.99 pm/V, with its kinetic energy 76% on S and 20% on Cu), 289 cm⁻¹ (−1.61 pm/V, with 78% on S and 15% on In) and 57 cm⁻¹ (−0.55 pm/V, with 54% on In and 30% on Cu).", "The electrons' refractive index n at low frequency is 3.130 for light polarised across c and 3.286 along it. A field E changes the refractive index n by −n³rE/2.", "The product n³r reaches 41.7 pm/V, for about the same light and field as r.", "The ratio of n³r to the clamped permittivity along the field reaches 3.11 pm/V, for about the same light and field as r."]}, "run_times": {"this_property": ["r²SCAN DFPT Raman tensors and χ⁽²⁾ with their ground state (6 atoms, 64 k-points, 1,728-point k-mesh for the density and further k-points of its own for the field's response): 10 min on 16 vCPUs (AMD EPYC).", "r²SCAN DFPT Γ-point phonons, permittivity and Born charges with their ground state (6 atoms, 400 k-points, 4,800-point k-mesh for the density and further k-points of its own for the field's response): 73 s on 16 vCPUs (AMD EPYC).", "Together these used 3.1 vCPU-hours."]}}